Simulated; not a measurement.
{"formula": "Y2Ag2Te3Se", "space_group": "Cm", "property": "electronic permittivity and Born charges", "method": {"name": "HSE06 perturbation theory, with the ions held, on the structure from r²SCAN+rVV10", "program": "dft", "known_error": "In our tests of HSE06 on 19 crystals without moments, the electronic permittivity was typically 2% from the measured one, and at worst 35% too low."}, "notes": ["The indices and the reflectance, at normal incidence, hold well below the gap and above the vibrations, and the polarisability is by Clausius and Mossotti's relation. A single permittivity is a mean over directions, and the single index and the reflectance follow from the mean electronic permittivity. The principal indices are listed lowest first, and the birefringence is their spread.", "Tensors have x along a and y in the plane of a and b, and a Born tensor is that of the atom at its site's listed position, with a row for each direction of the field. An element's sites are numbered in the structure's order.", "The structure's stability wasn't tested in HSE06.", "The values leave out spin–orbit coupling.", "The remaining notes are on the crystal's structure and ground state.", "r²SCAN+rVV10 puts Cu's and Ag's filled d levels too high, so such a compound's gap is typically 0.6 to 1.1 eV too narrow, and can close."], "caution": "Some of these results are doubtful; see the notes after them.", "values": {"electronic_permittivity": 8.75, "refractive_index": 2.96, "principal_refractive_indices": [2.88, 2.982, 3.01], "birefringence": 0.13, "reflectance_below_the_gap": 0.245, "electronic_polarisability_Å3_per_formula_unit": 38.5, "electronic_permittivity_tensor": [[8.89, 0, 0.01], [0, 9.06, 0], [0.01, 0, 8.29]], "born_charges_e": [{"site": "Ag", "mean": 1.02, "tensor": [[1.09, 0.08, 0.04], [-0.07, 1.19, 0.04], [0.03, 0.04, 0.79]]}, {"site": "Y1", "mean": 4.17, "tensor": [[4.35, 0, -0.01], [0, 3.85, 0], [-0.08, 0, 4.3]]}, {"site": "Y2", "mean": 4.28, "tensor": [[3.91, 0, 0.05], [0, 4.51, 0], [-0.01, 0, 4.41]]}, {"site": "Te1", "mean": -2.5, "tensor": [[-3.4, 0, 0.1], [0, -1.76, 0], [0.01, 0, -2.33]]}, {"site": "Te2", "mean": -2.52, "tensor": [[-1.59, 0.02, 0], [0.1, -3.43, -0.12], [0.01, -0.04, -2.54]]}, {"site": "Se", "mean": -2.96, "tensor": [[-3.85, 0, -0.23], [0, -2.13, 0], [0, 0, -2.89]]}]}, "structure": {"cell": {"a": 9.727, "b": 10.187, "c": 4.517, "beta": 90.65}, "sites": [["Ag", "4b", 0, 0.2469, 0], ["Y", "2a", 0.2513, 0, 0.184], ["Y", "2a", 0.7235, 0, 0.7722], ["Te", "2a", 0.9422, 0, 0.2703], ["Te", "4b", 0.2483, 0.2047, 0.6934], ["Se", "2a", 0.5408, 0, 0.2542]], "relaxed_in": "r²SCAN+rVV10", "starting_structure": "a calculated one from the Open Quantum Materials Database"}, "ground_state": {"method": "r²SCAN+rVV10", "program": "dft", "energy_above_hull_meV_per_atom": 26, "magnetic_order": "none"}, "notes_on_the_results": {"notes": ["Those differ slightly, which adds to the error of any difference between the runs, and can by itself fail a check.", "The field's first k-mesh was too coarse, so HSE06's response is from a finer one.", "Where the gap without exact exchange is narrow or closed, as it is here, HSE06's electronic permittivity can be far off."]}, "run_times": {"this_property": ["HSE06 single point (8 atoms, 40 k-points): 47 s on 16 vCPUs (Intel Xeon).", "HSE06 DFPT permittivity and Born charges with their ground state (8 atoms, 40 k-points): 23 min on 32 vCPUs (Intel Xeon).", "r²SCAN DFPT permittivity and Born charges with their ground state (8 atoms, 40 k-points): 1.7 min on 16 vCPUs (Intel Xeon).", "r²SCAN DFPT permittivity and Born charges with their ground state (8 atoms, 120 k-points, further k-points of its own for the field's response): 53 s on 16 vCPUs (AMD EPYC).", "HSE06 DFPT permittivity and Born charges with their ground state (8 atoms, 175 k-points, further k-points of its own for the field's response): 21 min on 32 vCPUs (Intel Xeon).", "Together these used 25 vCPU-hours."]}}